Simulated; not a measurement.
{"formula": "Ca2ZrTiSi2O10", "space_group": "P-1", "property": "point defect", "of": {"defect": "Mn on Zr's site"}, "method": {"name": "r²SCAN supercell at one k-point, searched from several starting structures in PBEsol, relaxed in VASP, given its energies by single points in our DFT code, corrected for its size, and set against HSE06's band edges", "program": "VASP 6.6.1 for the supercells' structures, with our DFT code for their energies, our DFT code for the band edges and the permittivity, and pydefect 0.10.1 for the correction", "known_error": "Twenty-nine levels of Ti to Cu, nearly all in tetrahedral semiconductors, were 0.2 eV from measured ones on average, but both in gaps of over 3.5 eV were 0.8 too high; formation energies were 0.5 eV off for Schottky and Frenkel pairs, nearly all in halides, and a like calculation of neutral oxygen vacancies was 0.8 eV off. All those tests but the oxygen vacancies' had VASP's energies for the supercells, and not our DFT code's. The cells weren't relaxed again in our DFT code, which would usually change the energies only slightly. A capture's relaxation and emission peak are more sensitive to that."}, "notes": ["Charges from +3 to −3 were calculated, in a supercell of 80 atoms whose images lie 10.2 Å apart. There, at one mean-value k-point, away from Γ, VASP relaxed 43 defect structures with PBEsol, and then, with r²SCAN, the best at each charge that the defect held. A relaxation stops, often at its first step in the second functional, once it is predicted to gain under 4 meV more in the first or 8 meV in the second, and that gain is counted. One that runs out of steps may have up to 50 meV left. The size correction (after Kumagai and Oba) uses a static permittivity of 12 to 28 by axis.", "The remaining notes are on the crystal's structure and ground state.", "In a wide-gap oxide of Ti, V, Nb, Ta, Mo or W, the gap in r²SCAN is typically 0 to 15% below the measured edge of absorption, by our tests."], "caution": "Some of these results are doubtful; see the notes after them.", "values": {"host_band_gap_eV": 5.01, "stable_charges": [2, 1, 0, -1, -2], "further_charges_may_be_stable": true, "transition_levels": [{"charges": "+2/+1", "above_valence_band_eV": 0.63, "below_conduction_band_eV": 4.38}, {"charges": "+1/0", "above_valence_band_eV": 1.27, "below_conduction_band_eV": 3.74}, {"charges": "0/-1", "above_valence_band_eV": 2.91, "below_conduction_band_eV": 2.1}, {"charges": "-1/-2", "above_valence_band_eV": 4.12, "below_conduction_band_eV": 0.9}], "formation_energy_with_fermi_level_at_valence_band_top_eV": {"+3": -1.24, "+2": -1.36, "+1": -0.73, "0": 0.54, "-1": 3.45, "-2": 7.57}, "formation_energy_with_fermi_level_in_mid_gap_eV": 0.54, "growth_for_these_energies": {"favours_the_defect": "most", "chemical_potentials_from_elements_at_0_K_eV": {"Mn": -4.01, "Zr": -9.03}, "in_equilibrium_with": ["the phases into which the crystal would decompose, in its place", "solid ZrO₂ from the Materials Project", "solid CaSiO₃ from the Materials Project", "solid ZrSiO₄ from the Materials Project", "solid Ca₂Mn₃O₈ from the Materials Project"]}, "unpaired_electrons": {"+2": 1, "+1": 2, "0": 3, "-1": 4, "-2": 5}, "capture_of_a_carrier": {"charge_before": -1, "captures": "hole", "zero_phonon_line_eV": 2.91, "relaxation_energy_eV": 1.14, "mean_phonon_energy_meV": 76, "huang_rhys_factor": 15.1, "classical_barrier_to_nonradiative_capture_eV": 0.69, "emission_peak_if_radiative_eV": 1.77, "emission_width_at_300_K_eV": 0.73}}, "structure": {"cell": {"a": 5.415, "b": 5.583, "c": 7.252, "alpha": 104.26, "beta": 102.65, "gamma": 106.41}, "sites": [["Ca", "2i", 0.3373, 0.6684, 0.7041], ["Zr", "1a", 0, 0, 0], ["Ti", "1b", 0, 0, 0.5], ["Si", "2i", 0.323, 0.6858, 0.2556], ["O", "2i", 0.0876, 0.9294, 0.7379], ["O", "2i", 0.0943, 0.6815, 0.3733], ["O", "2i", 0.2724, 0.3915, 0.1113], ["O", "2i", 0.323, 0.8888, 0.1289], ["O", "2i", 0.3894, 0.2396, 0.5691]], "relaxed_in": "r²SCAN", "starting_structure": "a calculated one from the Materials Project"}, "ground_state": {"method": "r²SCAN", "program": "our DFT code", "energy_above_hull_meV_per_atom": 10, "magnetic_order": "none"}, "notes_on_the_results": {"notes": ["Aligned by the mean electrostatic potential, HSE06's valence-band top lies 0.74 eV below r²SCAN's, and its conduction-band bottom 0.62 eV above r²SCAN's, whose gap is 3.64 eV with the supercell's settings. Unless it is said below, a deep level stays put while those edges move, so its depth changes by that edge's shift.", "The formation energies and levels are from single points in our DFT code with r²SCAN, at the same k-point, on the structures that VASP relaxed: the perfect cell's and the defect's at charges of +3, +2, +1, 0, −1, −2 and −3. The elements' energies are our DFT code's too, as the chemical potentials are. The structures, the spins, the orbitals that decide which states count and the relaxation that follows a capture are VASP's. So are r²SCAN's own gap and band edges above, and the energy by which the perfect crystal traps a carrier, which therefore compares only roughly with the energies here.", "At a charge of +2, with one unpaired electron and 65% of the atoms' spin on one Mn, it has 6 O at 1.69 to 2.00 Å, where Zr had 6 O at 2.03 to 2.12 Å. At a charge of +1, with two unpaired electrons and 81% of the atoms' spin on one Mn, it has 6 O at 1.77 to 1.99 Å, where Zr had 6 O at 2.03 to 2.12 Å. At a charge of 0, with three unpaired electrons and 94% of the atoms' spin on one Mn, it has 6 O at 1.84 to 2.00 Å, where Zr had 6 O at 2.03 to 2.12 Å. At a charge of −1, with four unpaired electrons and 94% of the atoms' spin on one Mn, it has 6 O at 1.86 to 2.18 Å, where Zr had 6 O at 2.03 to 2.12 Å. At a charge of −2, with five unpaired electrons and 91% of the atoms' spin on one Mn, it has 6 O at 1.99 to 2.21 Å, where Zr had 6 O at 2.03 to 2.12 Å.", "These energies put the crystal 10 meV per atom above its competing phases of other formulas, which is within the functional's error, so it is taken as level with them, which narrows the chemical potentials' range or fixes them.", "At a charge of −1 the defect can capture a hole from the valence-band top, which frees 2.91 eV. The atoms then move, by 2.2 amu^½ Å in mass-weighted distance, and give 1.14 eV to phonons, so the emission peaks at 1.77 eV. Of that relaxation, 0.39 eV is the correction for the cell's size, mostly for the ions' polarisation beyond it. The motion and its forces are only those within the cell. By the forces that set off that motion, the phonons' mean energy is 76 meV, and so the Huang–Rhys factor is 15. That makes the band 0.69 eV wide at half its height in the cold, and 0.73 eV at 300 K. The two states' parabolas cross 0.69 eV up, which is the classical barrier to capture without light. Any error in HSE06's gap passes into these energies. Stiff modes rule the phonons' mean energy, so the Huang–Rhys factor is a lower bound. This isn't the light of a transition within Mn's own d or f shells, which wasn't calculated. The hole is taken from its band's edge, though by this method it first traps itself in this crystal, by 1.06 eV, which would lower the zero-phonon line by as much. In our tests in GaN, this method's emission peaks were 0.15 to 0.9 eV too low.", "At a charge of −2 and −3 at least one starting structure didn't settle, or rearranged the whole cell, and is left out. Where Mn has a partly filled d or f shell, its levels are less sure, since r²SCAN misplaces such a shell. At a charge of +3 a state with two unpaired electrons lay lowest in PBEsol, but had some of its charge in a band. So the one that was kept, with no unpaired electrons, may be an excited state, and that charge more stable than it seems.", "With the Fermi level at the valence-band top, the formation energy is 14.85 eV at a charge of −3. By these runs that charge is never stable, and in a larger cell the defect may not keep it.", "O₂ is taken as no richer than at 1000 K and 1 bar, and all else is at 0 K. With the Fermi level less than 0.73 eV above the valence-band top, or less than 1.56 eV below the conduction-band bottom, its energy is below zero, so it would form until it had pushed the Fermi level back.", "At a charge of +3, where it isn't stable, the last carriers may be the band's own, which only so small a cell holds near the defect. The level (+2/+1) lies inside r²SCAN's own valence band, and would leave the gap if it moved with that edge to HSE06's. By this method, the last hole at a charge of +2 is bound hardly more deeply, if at all, than one that traps itself in the perfect crystal, which gains 1.06 eV with its self-interaction avoided. So it may belong or pass to the host, and that charge may not be stable. By this method, the last electron at a charge of −2 is bound hardly more deeply, if at all, than one that traps itself in the perfect crystal, which gains 0.89 eV with its self-interaction avoided. So it may belong or pass to the host, and that charge may not be stable. Only the nearest neighbours are listed, so longer bonds may be left out. In such a compound of Ti, HSE06's gap may be too wide as well as too narrow, and the levels' depths err with it. The edges' error also passes into the formation energies of charged states, and of those with a shallow or localised carrier."]}, "run_times": {"this_property": ["Our DFT code, r²SCAN single point (16 atoms, 60 k-points): 15 s on 4 vCPUs (Intel Xeon).", "Our DFT code, HSE06 single point with band energies (16 atoms, 36 k-points, bands at 2 k-points): 55 s on 16 vCPUs (AMD EPYC).", "Our DFT code, r²SCAN single point with band energies (16 atoms, 120 k-points, bands at 4 k-points): 9 s on 16 vCPUs (AMD EPYC).", "Our DFT code, r²SCAN DFPT Γ-point phonons, permittivity and Born charges with their ground state (16 atoms, 60 k-points, further k-points of its own for the field's response): 39 s on 16 vCPUs (AMD EPYC).", "pydefect, finite-size charge corrections, 44 runs: 2 to 4 s each on 4 vCPUs, summing to 96 s.", "Our DFT code, r²SCAN single point, 8 runs (80 atoms, 1 k-point): from 34 s to 2.9 min (spin-polarised, charged cell) on 4 vCPUs (Intel Xeon), summing to 14 min.", "Its runs, timed or not, include those on the perfect crystal, and any on an element, but not those behind its hull of competing phases."]}}